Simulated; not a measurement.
{"formula": "AsTeSe3", "space_group": "P2_1/m", "property": "optical response and colour of a metal", "method": {"name": "r²SCAN+rVV10", "program": "dft", "known_error": "In our tests on 21 metals, its reflectance near 633 nm missed the measured one by 4 percentage points in the median, but by 19 to 28 in copper, TiN and AuAl₂, and in an earlier test by 38 in VN."}, "notes": ["The spectrum is that of independent particles, without local fields or spin–orbit coupling. The free electrons' damping isn't calculated, but taken as 0.1 eV. The transitions between bands are smeared by 0.1 eV, and their lifetimes, which would smooth peaks and dips, are left out.", "A reflectance is a flat surface's at normal incidence, and the colour is that of its mirror reflection in daylight. They and ε are means over polarisations. The film is free-standing and has that mean ε, and the sunlight is AM1.5G. The sphere is far smaller than the wavelength, and a value for a range is a mean over photon energy.", "Local fields would change ε most for light polarised perpendicular to its layers.", "The lowest plasmon is taken as the first energy at which ε₁ rises through zero with an ε₂ under 2, or under 5 if that zero is sharp. The strongest peak of energy loss can lie far higher."], "structure": {"cell": {"a": 7.44, "b": 3.771, "c": 9.359, "beta": 90.07}, "sites": [["As", "2e", 0.0548, 0.25, 0.1927], ["Te", "2e", 0.4418, 0.25, 0.8095], ["Se", "2e", 0.0387, 0.25, 0.648], ["Se", "2e", 0.3959, 0.25, 0.3438], ["Se", "2e", 0.7775, 0.25, 0.0265]], "relaxed_in": "r²SCAN+rVV10", "starting_structure": "a calculated one from the Alexandria database"}, "values": {"unscreened_plasma_energy_of_free_electrons_eV": 2.11, "least_unscreened_plasma_energy_over_polarisations_eV": 0.66, "polarisation_of_plasmon_and_onset": "in the direction in which the crystal conducts best", "lowest_plasmon_eV": 6.39, "interband_onset_eV": null, "reflectance_percent": {"450 nm": 54, "550 nm": 53, "633 nm": 55, "650 nm": 55}, "permittivity_at_633_nm": {"ε1": 13, "ε2": 24}, "interband_ε2": {"0.5 eV": 19, "0.75 eV": 18, "1 eV": 22, "1.25 eV": 19, "1.5 eV": 17, "2 eV": 24, "3 eV": 21, "5 eV": 4.5}, "colour_CIELAB": {"L*": 78, "a*": 1, "b*": 0, "C*": 1}, "sunlight_absorbed_by_an_opaque_piece_percent": 46, "daylight_through_a_10_nm_film_percent": 17, "width_of_hyperbolic_range_eV": 0.03, "absorption_of_a_small_sphere_in_water_um2_per_um3": {"400 to 700 nm": 10, "700 to 1350 nm": 2.8}, "mean_interband_ε2_from_800_to_2500_nm": 19}, "ground_state": {"method": "r²SCAN+rVV10", "program": "dft", "energy_above_hull_meV_per_atom": 87, "magnetic_order": "none"}, "notes_on_the_results": {"notes": ["The free electrons' plasma energy is 2.11 eV (2.8 nearly perpendicular to the bc plane, 2.2 along b and 0.7 at 3° from c). The plasmon is given for light polarised in the direction in which the crystal conducts best. That polarisation's ε₁ first rises through zero at 0.31 eV, but with an ε₂ of 41 that is too damped to count as a plasmon. The lowest zero that is sharp, or has little loss, is the plasmon at 6.39 eV.", "Up to 8 eV, the mean ε₂ of the transitions between bands has local peaks of 24 at 1.1 eV and 26 at 2.2 eV. For light polarised in the direction in which the crystal conducts best, the ε₂ of the transitions between bands is already over 1 at 0.3 eV, the lowest energy that is looked at, so no onset is given. A clear window, in which it stays under 1 just above the plasmon, is looked for only where the plasmon lies under 5 eV.", "At 633 nm, by axis, ε is −4.8 + 18i at 31° from a, 19 + 17i at 31° from c and 24 + 37i along b. Depending on the polarisation, the reflectance runs from 48 to 59%, a contrast of 11 points.", "The absorption of a small sphere of it in water has no strong, clear peak between 0.5 and 5 eV, but rises to 109 μm² per μm³ by 5 eV. The sphere's plasmon needs ε₁ near −3.5 and a small ε₂.", "From 6.30 eV to 8 eV, the highest that is looked at, ε₁ is negative for one polarisation and positive for another, and that is the widest of several such stretches. But to count as hyperbolic it has to be larger in size than ε₂ in both, and no such range is 0.05 eV wide. Within that stretch it comes nearest at 7.69 eV, where ε is −1.6 + 3.7i along b and 1.2 + 2.8i at 44° from c."]}, "run_times": {"this_property": ["r²SCAN+rVV10 single point with independent-particle optics (10 atoms, 216 k-points, 73 empty bands): 53 min on 4 vCPUs (AMD EPYC)."]}}